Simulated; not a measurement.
{"formula": "Y2NiRhB2N2", "space_group": "P-4m2", "property": "electric field gradients and quadrupole couplings", "method": {"name": "r²SCAN", "program": "our DFT code", "known_error": "In our tests on 74 crystals, 83 quadrupole couplings of various elements lay typically 10% from the measured ones, and within 25% four times in five, though small ones can be far off."}, "notes": ["The gradients are for atoms at rest. Vzz is the tensor's principal value of largest size. A coupling is the size of eQVzz/h, for the isotope's tabulated quadrupole moment Q (Stone, IAEA, INDC(NDS)-0833, 2021).", "The gradient at Ni is less sure than the known error says. In our repeats of gradients over 0.3 × 10²¹ V/m² that passed our other checks, our DFT code's and VASP's sizes differed by over a quarter at 17 of 48 sites of Ni and 12 of 44 of Ir, against 4% of all others."], "caution": "Some of these results are doubtful; see the notes after them.", "structure": {"cell": {"a": 3.561, "c": 7.528}, "sites": [["Y", "2g", 0, 0.5, 0.3361], ["Ni", "1a", 0, 0, 0], ["Rh", "1b", 0.5, 0.5, 0], ["B", "2g", 0, 0.5, 0.8411], ["N", "2g", 0, 0.5, 0.645]], "relaxed_in": "r²SCAN", "starting_structure": "a calculated one from the Open Quantum Materials Database"}, "values": {"sites": {"Y": {"Vzz_1e21_V_per_m2": -6.47, "asymmetry": 0.12}, "Ni": {"Vzz_1e21_V_per_m2": 5.08, "asymmetry": 0.0, "isotope": "61Ni", "quadrupole_coupling_size_MHz": 19.9, "highest_NQR_line_MHz": 9.94}, "Rh": {"Vzz_1e21_V_per_m2": 8.13, "asymmetry": 0.0}, "B": {"Vzz_1e21_V_per_m2": -1.22, "asymmetry": 0.35, "Vzz_axis": "along c (towards a neighbouring N)", "isotope": "11B", "quadrupole_coupling_size_MHz": 1.2, "highest_NQR_line_MHz": 0.611}, "N": {"Vzz_1e21_V_per_m2": -0.7, "asymmetry": 0.48, "isotope": "14N", "quadrupole_coupling_size_MHz": 0.347, "highest_NQR_line_MHz": 0.302}}}, "ground_state": {"method": "r²SCAN", "program": "our DFT code", "energy_above_hull_meV_per_atom": 0, "magnetic_order": "none"}, "notes_on_the_results": {"notes": ["By Löwdin's projections, B's p orbital along the axis of Vzz holds 0.86 electrons, and the two across it 0.85 each on average. These counts move charge from anions to cations, so they compare only between sites with like neighbours, and to about 0.03 electron. In our tests an imbalance of under 0.2 electron followed the gradient poorly.", "At Y, Ni, Rh and N, a coarser mesh of k-points may change the gradient by up to a quarter, or by 0.04 × 10²¹ V/m² where it is small."]}, "run_times": {"this_property": ["Our DFT code, r²SCAN single point with electric field gradients (8 atoms, 4,046 k-points): 19 s on 16 vCPUs (AMD EPYC).", "Our DFT code, r²SCAN single point with electric field gradients (8 atoms, 1,960 k-points): 40 s on 4 vCPUs (AMD EPYC).", "Our DFT code, r²SCAN single point (8 atoms, 968 k-points): 22 s on 4 vCPUs (AMD EPYC).", "Together these used 9.2 vCPU-minutes."]}}